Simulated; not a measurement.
{"formula": "BaCO3", "space_group": "Pmmn", "property": "infrared spectrum", "method": {"name": "r²SCAN, from the harmonic vibrations at Γ and the Born charges", "program": "dft", "known_error": "In our tests of r²SCAN on 200 measured infrared and Raman lines of 41 crystals, half of the frequencies were within 1.6% and nine in ten within 7%, soft ones worst, but no intensity was compared with a measurement."}, "notes": ["By symmetry, the optical modes are 5Ag + B1g + 4B2g + 5B3g, seen in Raman spectra alone; 4B1u + 4B2u + 3B3u, seen in infrared spectra alone; and Au, seen in neither.", "Only a few kinds of bond are examined in naming a mode's motion, so it may also stretch others.", "The lines are at their harmonic, transverse frequencies. Stability away from Γ wasn't calculated. Intensities are areas, averaged over directions and for a mole of the formula as it's written. A relative one has the largest as 100, and is null where symmetry forbids the line. Brackets give the direction of the field that is absorbed. Only the main shares of the kinetic energy are given.", "The remaining notes are on the crystal's structure and ground state.", "The gap in r²SCAN is typically 20 to 30% too narrow, by our tests."], "caution": "Some of these results are doubtful; see the notes after them.", "structure": {"origin_choice": 2, "cell": {"a": 5.188, "b": 5.539, "c": 4.627}, "sites": [["Ba", "2a", 0.25, 0.25, 0.1226], ["C", "2b", 0.25, 0.75, 0.4952], ["O", "2b", 0.25, 0.75, 0.216], ["O", "4e", 0.25, 0.5486, 0.6342]], "relaxed_in": "r²SCAN", "starting_structure": "a calculated one from the Materials Cloud three-dimensional crystals database, as copied in the data set Massive Atomic Diversity"}, "values": {"infrared_active_lines": 11, "strongest_line_cm-1": 1384, "its_intensity_km_per_mol": 1457, "total_intensity_km_per_mol": 3477, "highest_polar_longitudinal_frequency_cm-1": 1536, "lines": [{"frequency_cm-1": 82, "symmetry": "Ag", "relative_intensity": null, "raman_active": true, "kinetic_energy": "Ba 97%"}, {"frequency_cm-1": 83, "symmetry": "Au", "relative_intensity": null, "raman_active": false, "kinetic_energy": "O 100%", "motion": "turns CO₃ groups"}, {"frequency_cm-1": 90, "symmetry": "B2g", "relative_intensity": null, "raman_active": true, "kinetic_energy": "Ba 100%"}, {"frequency_cm-1": 92, "symmetry": "B3g", "relative_intensity": null, "raman_active": true, "kinetic_energy": "Ba 64%, O 28%"}, {"frequency_cm-1": 98, "symmetry": "B3u (∥ a)", "relative_intensity": 11, "raman_active": false, "kinetic_energy": "O 58%, Ba 30%", "motion": "shifts CO₃ groups"}, {"frequency_cm-1": 151, "symmetry": "B2u (∥ b)", "relative_intensity": 13, "raman_active": false, "kinetic_energy": "O 61%, Ba 27%", "motion": "shifts CO₃ groups"}, {"frequency_cm-1": 152, "symmetry": "B2g", "relative_intensity": null, "raman_active": true, "kinetic_energy": "O 98%", "motion": "turns CO₃ groups"}, {"frequency_cm-1": 154, "symmetry": "B1u (∥ c)", "relative_intensity": 15, "raman_active": false, "kinetic_energy": "O 57%, Ba 30%", "motion": "shifts CO₃ groups"}, {"frequency_cm-1": 159, "symmetry": "B3g", "relative_intensity": null, "raman_active": true, "kinetic_energy": "O 57%, Ba 34%"}, {"frequency_cm-1": 160, "symmetry": "Ag", "relative_intensity": null, "raman_active": true, "kinetic_energy": "O 80%, C 17%", "motion": "shifts CO₃ groups"}, {"frequency_cm-1": 180, "symmetry": "B3u (∥ a)", "relative_intensity": 0, "raman_active": false, "kinetic_energy": "O 99%", "motion": "turns CO₃ groups"}, {"frequency_cm-1": 220, "symmetry": "B2u (∥ b)", "relative_intensity": 3, "raman_active": false, "kinetic_energy": "O 95%", "motion": "turns CO₃ groups"}, {"frequency_cm-1": 230, "symmetry": "B2g", "relative_intensity": null, "raman_active": true, "kinetic_energy": "O 82%, C 18%", "motion": "shifts CO₃ groups"}, {"frequency_cm-1": 242, "symmetry": "B3g", "relative_intensity": null, "raman_active": true, "kinetic_energy": "O 96%", "motion": "turns CO₃ groups"}, {"frequency_cm-1": 259, "symmetry": "B1g", "relative_intensity": null, "raman_active": true, "kinetic_energy": "O 100%", "motion": "turns CO₃ groups"}, {"frequency_cm-1": 695, "symmetry": "B3g", "relative_intensity": null, "raman_active": true, "kinetic_energy": "O 93%", "motion": "bends CO₃ groups"}, {"frequency_cm-1": 696, "symmetry": "B2u (∥ b)", "relative_intensity": 2, "raman_active": false, "kinetic_energy": "O 92%", "motion": "bends CO₃ groups"}, {"frequency_cm-1": 698, "symmetry": "Ag", "relative_intensity": null, "raman_active": true, "kinetic_energy": "O 92%", "motion": "bends CO₃ groups"}, {"frequency_cm-1": 702, "symmetry": "B1u (∥ c)", "relative_intensity": 0, "raman_active": false, "kinetic_energy": "O 92%", "motion": "bends CO₃ groups"}, {"frequency_cm-1": 868, "symmetry": "B3u (∥ a)", "relative_intensity": 4, "raman_active": false, "kinetic_energy": "C 82%, O 18%", "motion": "bends CO₃ groups"}, {"frequency_cm-1": 869, "symmetry": "B2g", "relative_intensity": null, "raman_active": true, "kinetic_energy": "C 81%, O 19%", "motion": "bends CO₃ groups"}, {"frequency_cm-1": 1074, "symmetry": "B1u (∥ c)", "relative_intensity": 0, "raman_active": false, "kinetic_energy": "O 100%", "motion": "stretches C–O symmetrically"}, {"frequency_cm-1": 1075, "symmetry": "Ag", "relative_intensity": null, "raman_active": true, "kinetic_energy": "O 100%", "motion": "stretches C–O symmetrically"}, {"frequency_cm-1": 1384, "symmetry": "B2u (∥ b)", "relative_intensity": 100, "raman_active": false, "kinetic_energy": "C 73%, O 27%", "motion": "stretches C–O antisymmetrically"}, {"frequency_cm-1": 1391, "symmetry": "Ag", "relative_intensity": null, "raman_active": true, "kinetic_energy": "C 74%, O 26%", "motion": "stretches C–O antisymmetrically"}, {"frequency_cm-1": 1428, "symmetry": "B1u (∥ c)", "relative_intensity": 90, "raman_active": false, "kinetic_energy": "C 74%, O 26%", "motion": "stretches C–O antisymmetrically"}, {"frequency_cm-1": 1449, "symmetry": "B3g", "relative_intensity": null, "raman_active": true, "kinetic_energy": "C 74%, O 26%", "motion": "stretches C–O antisymmetrically"}]}, "ground_state": {"method": "r²SCAN", "program": "dft", "energy_above_hull_meV_per_atom": 47, "magnetic_order": "none"}, "notes_on_the_results": {"notes": ["The second strongest line, at 1428 cm⁻¹, is 90% as strong as the strongest, so a small error could make them change places.", "The Born charges, as means over directions and each element's atoms, are 2.82 for Ba, 2.13 for C and −1.65 for O. A line's dipole needn't follow from the mean Born charges, since their principal values run from 0.23 to 3.17 for C and from −2.62 to −0.90 for O.", "The remaining notes are on the crystal's structure and ground state.", "The crystal lies 47 meV per atom above another structure of this formula, a measured one (COD 9013804) in space group Pnma."]}, "run_times": {"this_property": ["r²SCAN DFPT Γ-point phonons, permittivity and Born charges with their ground state (10 atoms, 72 k-points, further k-points of its own for the field's response): 20 s on 16 vCPUs (AMD EPYC)."]}}